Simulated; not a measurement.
{"formula": "Sc6NiPt5", "space_group": "Cmmm", "property": "Bader charges", "method": {"name": "r²SCAN, with Bader's analysis of the density", "program": "our DFT code", "known_error": "In our tests on over 100 crystals, our DFT code's and VASP's mean charges of an element differed by 0.01 e in the median, and by about 0.3 e at most, in perchlorates, where our DFT code's match a calculation with all the electrons."}, "notes": ["Sites are numbered by element in the order of the structure's list, and are given only where an element's atoms differ by 0.05 e or more.", "A Bader charge is not an oxidation state: in a salt it's usually smaller, and in an alloy it also counts how the atoms share the space.", "Our own script averages the atoms' charges, and gives any maximum of the density on a bond between two like atoms of a non-metal or metalloid to those atoms.", "Electrons between the atoms, as in an electride, count as an atom's unless the density has a maximum there.", "The values leave out spin–orbit coupling."], "structure": {"cell": {"a": 4.613, "b": 13.868, "c": 6.531}, "sites": [["Sc", "4k", 0, 0, 0.2478], ["Sc", "8n", 0, 0.3353, 0.2479], ["Ni", "2b", 0.5, 0, 0], ["Pt", "2c", 0.5, 0, 0.5], ["Pt", "4i", 0, 0.1615, 0], ["Pt", "4j", 0, 0.1712, 0.5]], "relaxed_in": "r²SCAN", "starting_structure": "a calculated one from the Alexandria database"}, "values": {"mean_charges_e": {"Sc": 1.65, "Ni": -1.03, "Pt": -1.78}, "charges_of_unlike_sites_e": {"Pt1": -1.88, "Pt2": -1.88, "Pt3": -1.63}, "mean_basin_volumes_Å3": {"Sc": 10.2, "Ni": 19.0, "Pt": 25.8}}, "ground_state": {"method": "r²SCAN", "program": "our DFT code", "energy_above_hull_meV_per_atom": 9, "magnetic_order": "none"}, "run_times": {"this_property": ["Our DFT code, r²SCAN single point with Bader charges (12 atoms, 432 k-points): 16 s on 16 vCPUs (AMD EPYC)."]}}